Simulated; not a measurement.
{"formula": "CaLaO2(O2)", "space_group": "Cm", "property": "lattice thermal conductivity", "of": {"temperature_K": 300}, "method": {"name": "the phonons' Boltzmann equation with three-phonon, four-phonon and isotope scattering but none by spins, and wave-like tunnelling between branches, on forces from r²SCAN", "program": "The DFT code, phono3py 4.13 and FourPhonon 1.3, with our own scripts for the force constants", "known_error": "In our tests near 300 K, some in PBEsol, crystals that were too anharmonic for this method or had imaginary modes came out at 0.3 to 4 times the measured value."}, "notes": ["The crystal is taken as perfectly ordered, and any mixing of its elements on one kind of site, as in a solid solution, would usually lower the conductivity, and greatly if their masses differ widely.", "The forces are those of the ferromagnetic state that was calculated, at 0 K. Heat that the spins carry is left out, and so is their scattering of phonons. That scattering would lower the lattice's part, above all where the spins are disordered. In our test at 300 K, MnF₂, MnO and MnTe, and NiO and Fe₂O₃ with a U, came out at 0.7 to 1.4 times their measured conductivities, but Cr₂O₃ at 3.4 times.", "An element's sites are numbered in the order in which the structure lists them.", "Wavevectors q are in the reciprocal axes of the conventional cell.", "The remaining notes are on the crystal's structure and ground state.", "Where the moments lie on non-metals, the gap in r²SCAN can be far narrower than a hybrid functional's.", "r²SCAN can choose the wrong magnetic order, or give one to a crystal that really has none."], "caution": "Some of these results are doubtful; see the notes after them.", "structure": {"cell": {"a": 6.742, "b": 4.083, "c": 6.808, "beta": 99.55}, "sites": [["Ca", "2a", 0, 0, 0], ["La", "2a", 0.4094, 0, 0.4106], ["O", "2a", 0.0583, 0, 0.3538], ["O", "2a", 0.3554, 0, 0.0703], ["O", "2a", 0.6541, 0, 0.7702], ["O", "2a", 0.7945, 0, 0.6524]], "relaxed_in": "r²SCAN", "starting_structure": "a calculated one from the Alexandria database"}, "values": {"conductivity_W_per_m_K": null}, "ground_state": {"method": "r²SCAN", "program": "dft", "energy_above_hull_meV_per_atom": 113, "magnetic_order": "ferromagnetic", "kind_of_order_is_decided_in_this_method": false}, "notes_on_the_results": {"notes": ["The conductivity isn't settled, since the calculation gives its phonons a mean width of 12.8% of their frequencies, which is too wide for the method, whose limit is 8%. That width may be the method's error, since the crystal has stiff bonds, with phonons up to 1132 cm⁻¹, and where such bonds swing, as in a molecular ion, this method can overstate four-phonon scattering. Without four-phonon scattering, whose calculated rates are unsure once they are so high, the mean width would be 3.3%. The fitted force constants give no imaginary phonon.", "The solution itself came to 2.04 W/(m K), as a mean over directions. That and the figures below may be far off, and count as no values. In our tests, crystals that were too anharmonic mostly came out at 0.4 to 0.9 times their measured conductivities, but CuI at 4 times. The force constants were fitted to the forces in 240 randomly displaced supercells, without the long-range forces of Born charges, for which the crystal's gap in r²SCAN is too narrow.", "By direction, the solution came to 2.34 W/(m K) along a, 2.55 along b and 1.19 along c.", "The heat capacity is 2.26 MJ/(m³ K). In displacements as large as classical thermal motion's, the cubic forces are 21% of the harmonic ones. The strongest bonds set that figure, which says little of a loosely held atom. Over all the modes, most of which carry little heat, the phonons' widths are on average 12.8% of their frequencies, and would be 3.3% without four-phonon scattering. Four-phonon collisions make 25% of the scattering of those that carry the heat.", "Half of the heat is carried by phonons below 54 cm⁻¹, and nine tenths below 178, in a spectrum that reaches 1132 and whose widest gap runs from 534 to 1071. Half is carried by free paths of over 11 nm, in modes that hold 1.1% of the heat capacity. Half is carried by phonons that are faster than 2.6 km/s, and half by those that live longer than 4.0 ps. These medians follow whichever modes still carry the heat, so more scattering can raise them. Those figures are of the mean over directions. In the worst one, half of the heat is carried by modes that hold 0.29% of the heat capacity, and the carriers' velocities have a median component that way of 1.8 km/s, and their lifetimes a median of 5.8 ps. In the best, those are 0.78%, 2.2 km/s and 3.6 ps.", "By frequency, in steps of 50 cm⁻¹ from zero, the shares of the heat are 47, 35, 4, 5, 1, 2 and 2%, with 5% above 350. By branch, counted from the lowest at each wavevector, the first 6 carry 23, 30, 31, 1, 2 and 2%, and the other 12 together 11%.", "These are the 8 modes with the largest shares of the heat on this mesh of 2,106 wavevectors, each with its number of equivalent wavevectors, its frequency, speed and lifetime, and their joint share: branch 3 at q = (0, 1/13, 0), ×2, 35 cm⁻¹, 5.3 km/s, 29 ps, 4.2%; branch 3 at q = (1/9, 1/13, 0), ×4, 45 cm⁻¹, 5.2 km/s, 12 ps, 2.6%; branch 3 at q = (1/9, 0, 0), ×2, 31 cm⁻¹, 5.6 km/s, 18 ps, 2.4%; branch 2 at q = (1/9, 0, 0), ×2, 13 cm⁻¹, 2.3 km/s, 98 ps, 2.2%; branch 3 at q = (0, 1/13, 1/9), ×4, 40 cm⁻¹, 4.8 km/s, 12 ps, 2.2%; branch 2 at q = (0, 1/13, 0), ×2, 14 cm⁻¹, 2.2 km/s, 62 ps, 1.6%; branch 3 at q = (1/9, 1/13, −1/9), ×4, 44 cm⁻¹, 4.9 km/s, 8.0 ps, 1.4%; branch 3 at q = (0, 0, 1/9), ×2, 26 cm⁻¹, 4.9 km/s, 14 ps, 1.4%. The modes nearest Γ also stand for the longer waves that the mesh misses, so their shares, and those of the lowest frequencies, depend on the mesh. The four-phonon rates are sampled at random, so the lifetime and share of a mode that is scattered mostly that way can be far off.", "It would be the same with one isotope of each element, and 1% lower by relaxation times, which treat every collision as resisting the flow. Tunnelling between modes gives 14% of it, or 0.28 W/(m K), which is left out of the shares of the heat above. Our own correction for the longest sound waves, which phono3py's mesh samples poorly, gives 10% of the conductivity. In grains of 100 nm, whose walls scatter every phonon, it is 1.69 W/(m K), or 83% as much. That includes 0.28 W/(m K) of tunnelling, which was calculated again with the walls' scattering added to the modes' widths. Of the heat in those grains, tunnelling aside, half is carried below 63 cm⁻¹ and nine tenths below 263, and the lowest three branches carry 80%. With tunnelling, the conductivity within such a grain is 1.97 W/(m K) along a, 2.08 along b and 0.99 along c. Tunnelling isn't calculated again for the mean value with one isotope of each element, but is held at 0.28 W/(m K). No value is given without four-phonon scattering, since it came out over three times as high or unphysical, as can happen where a mode has almost no three-phonon decay on the mesh.", "By the fitted force constants, the lowest optical mode at Γ is 123 cm⁻¹, moving the atoms mostly along b, with 71% of its kinetic energy on O (61% on O3) and 25% on La; and the lowest mode of the waves that double the cell, at q = (0, 0, 1/2), is 38 cm⁻¹, moving the atoms mostly along b, with 69% of its kinetic energy on La, 16% on Ca and 16% on O. Under 40 cm⁻¹ the fit can be off by tens of cm⁻¹, and can hide a weak instability. A mode can be low because its atoms are heavy, so these shares needn't show which atom is held most loosely.", "At 300 K its phonons are strongly damped. Heat then also shifts their frequencies, which is left out, and can change the value by a third or more. The widths and the four-phonon share may be too high, and the conductivity too low, since the crystal has stiff bonds, with phonons up to 1132 cm⁻¹, and where such bonds swing, as in a molecular ion, this method can overstate four-phonon scattering.", "A separate calculation of its harmonic spectrum, by frozen waves, found no imaginary mode at its own wavevectors.", "The remaining notes are on the crystal's structure and ground state.", "The magnetic order is undecided, since the lowest states are too close to rank with confidence.", "The gap depends on the order: in r²SCAN and on the same k-points, another state, with opposed spins and no net moment, has a gap that is 0.18 eV wider."]}, "run_times": {"this_property": ["Drawing of randomly displaced supercells: 1 s on 4 vCPUs (AMD EPYC).", "r²SCAN single point, 248 runs (spin-polarised): from 14 s (18 atoms, 4×4×4 k-mesh) to 70 s (30 atoms, 90 k-points) on 16 vCPUs (AMD EPYC), summing to 2.0 h.", "phono3py and FourPhonon, phonon Boltzmann transport with three-phonon scattering and randomly sampled four-phonon processes, after a fit of force constants to given forces (6 atoms, 2,106 three-phonon q-points): 5.2 min on 16 vCPUs (AMD EPYC).", "Together these used 33 vCPU-hours."]}}